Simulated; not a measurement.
{"formula": "VZn8", "space_group": "I4/mmm", "property": "orbital make-up of the electronic states", "method": {"name": "r²SCAN, with Löwdin's projections of the states", "program": "our DFT code", "known_error": "In our tests on 61 crystals, our DFT code and VASP agreed within 0.05 eV on a centre and 1 point on a share nine times in ten, but another choice of orbitals often changes a share by 10 to 60% of itself, and typically moves a centre by 0.1 eV, or by 0.3 for an early metal's d and 0.7 for a metal's p."}, "notes": ["Our DFT code projects the states on free atoms' orbitals, made orthogonal by Löwdin's method, and our own script averages over energy, so counts and shares are approximate.", "A shell's centre is the mean energy of the middle 80% of its filled states, over all its element's atoms, and its marks are the means around their 10% and 90% points. Its count includes its share of the bonds, so a formally empty shell has one too.", "In our tests against measurement (in arXiv:1505.05245 and arXiv:2007.11150), r²SCAN put the d states of Zn and Cd 1.6 to 3.2 eV too high.", "Energies are from the Fermi level, and states are counted down to −17 eV. A shell may have gaps between its marks, so its centre is a mean and needn't be a level. Weight in a distant band can pull a mark far out, and the centre too.", "Densities of states are of both spins, and are converged to about 5%, except beside narrow peaks and in dips. Those at the Fermi level are averaged over about 0.1 eV, so beside a steep edge they take in its tail.", "The remaining notes are on the crystal's structure and ground state.", "r²SCAN can give a metal moments that are too large, or that the real one lacks, and can choose the wrong order."], "caution": "Some of these results are doubtful; see the notes after them.", "structure": {"cell": {"a": 8.232, "c": 3.756}, "sites": [["V", "2a", 0, 0, 0], ["Zn", "8h", 0.33, 0.33, 0], ["Zn", "8i", 0.3361, 0, 0]], "relaxed_in": "r²SCAN", "starting_structure": "a calculated one from the Alexandria database"}, "values": {"filled_shells": {"V 3d": {"electrons_per_atom": 4.3, "centre_eV": -1.6, "lower_mark_eV": -4.3, "upper_mark_eV": -0.4}, "Zn 3d": {"electrons_per_atom": 10.0, "centre_eV": -7.91, "lower_mark_eV": -8.6, "upper_mark_eV": -7.3}}, "states_at_the_fermi_level_per_eV_per_atom": 0.34, "mean_states_per_eV_per_atom_in_ranges_from_the_fermi_level": {"−1.5 to 0 eV": 0.37, "−0.3 to 0 eV": 0.33, "0 to 0.3 eV": 0.4, "0 to 1.5 eV": 0.39}, "shares_at_the_fermi_level_percent": {"V 3d": 41, "Zn 3d": 2, "the rest": 56}, "states_at_the_fermi_level_per_eV_per_atom_of_its_element": {"V 3d": 1.27, "Zn 3d": 0.008}}, "ground_state": {"method": "r²SCAN", "program": "our DFT code", "energy_above_hull_meV_per_atom": 52, "magnetic_order": "antiferromagnetic"}, "notes_on_the_results": {"notes": ["Within 1.5 eV of the Fermi level the density of states, per eV and atom and averaged over about 0.1 eV, is highest (0.48) at −0.45 eV. Within 1.5 eV of the Fermi level it is lowest (0.26) at −0.95 eV.", "The rest of the states lies in shells that aren't named, such as most elements' outer s, or in no orbital, as between the atoms. At the Fermi level it is so large that the named shells are a poor description. Most metals' empty p shells aren't projected on, so their neighbours' counts and shares take in part of that weight."]}, "run_times": {"this_property": ["Our DFT code, r²SCAN single point with density of states (18 atoms, 250 k-points, 1,152-point k-mesh for the density of states, spin-polarised): 46 s on 16 vCPUs (AMD EPYC)."]}}